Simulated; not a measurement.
{"formula": "LaPdAuSn2", "space_group": "P2_1/m", "property": "plasma frequency and Fermi velocity", "method": {"name": "r²SCAN", "program": "The DFT code and BoltzTraP2 26.3.1", "known_error": "In our tests on 28 metals, its plasma frequencies missed the measured ones by 13% in the median and were mostly too high, most of all in the magnets Fe and FeSn, at 1.7 and 2.6 times the measured."}, "notes": ["BoltzTraP2 interpolated the bands from 1786 irreducible k-points. The sums over the Fermi surface are at 300 K, without spin–orbit coupling. The plasma frequency is Drude's, unscreened. All electrons are taken to have one mean free path λ, which isn't calculated. Correlations that make electrons heavier are left out."], "structure": {"cell": {"a": 4.645, "b": 4.607, "c": 11.096, "beta": 91.4}, "sites": [["La", "2e", 0.2416, 0.25, 0.2334], ["Pd", "2e", 0.7878, 0.25, 0.0005], ["Au", "2e", 0.2302, 0.25, 0.6432], ["Sn", "2e", 0.2785, 0.25, 0.8834], ["Sn", "2e", 0.7347, 0.25, 0.5001]], "relaxed_in": "r²SCAN", "starting_structure": "a calculated one from the Open Quantum Materials Database"}, "values": {"plasma_frequency_eV": 4.16, "rms_fermi_velocity_1e5_m_per_s": 5.95, "resistivity_times_mean_free_path_1e-16_ohm_m2": 17.7, "lowest_plasma_frequency_eV": 3.54, "highest_plasma_frequency_eV": 4.58, "resistivity_times_mean_free_path_along_best_axis_1e-16_ohm_m2": 14.7, "resistivity_times_mean_free_path_along_worst_axis_1e-16_ohm_m2": 25.4}, "ground_state": {"method": "r²SCAN", "program": "dft", "energy_above_hull_meV_per_atom": 34, "magnetic_order": "none"}, "notes_on_the_results": {"notes": ["The plasma frequency is 4.58 eV along b, 4.28 along a and 3.54 along c, with a root mean square of 4.16. On their own k-mesh, these sums have 0.44 states per eV and atom at the Fermi level.", "The resistivity times λ is 14.7 × 10⁻¹⁶ Ω m² along b, 16.1 along a and 25.4 along c, with a harmonic mean of 17.7.", "The remaining notes are on the crystal's structure and ground state.", "The crystal lies 34 meV per atom above another structure of this formula, one from OQMD in space group P2_1/m too but with its atoms arranged differently."]}, "run_times": {"this_property": ["r²SCAN single point with band energies, 8 runs (10 atoms, 196 k-points): from 20 s (bands at 88 k-points) to 78 s (bands at 893 k-points) on 16 vCPUs (Intel Xeon), summing to 5.8 min.", "BoltzTraP2, band interpolation and Boltzmann transport, 4 runs (10 atoms, 5 bands): from 3 s (88 irreducible k-points) to 20 s (1,786 irreducible k-points) on 4 vCPUs (AMD EPYC), summing to 30 s.", "Together these used 94 vCPU-minutes."]}}